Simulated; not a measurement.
{"material": "amorphous MgSiO₃ on 4H-SiC", "family": "amorphous insulators on GaN and silicon carbide", "design": {"channel": "4H-SiC", "host": "Si", "guest": "Mg", "share": 0.5, "nitrogen": 0}, "what": "one periodic stack of amorphous MgSiO₃ and 4H-SiC(0001), with two interfaces", "formula": "Mg23C120H24O81Si143", "method": "Quenched from the melt with the learned potential PET-MAD, and partly relaxed in r²SCAN with the channel's inner planes held. The barriers use this stack's line-up, HSE06 edges for the channel, and dielectric-dependent PBE0 edges for the vibrating glass. The channel is two mirrored halves, whose backs are capped with hydrogen and face each other across a gap.", "check_against_measurements": {"summary": "Barriers for holes were compared with 18 photoemission values from three groups, mostly of simple oxides on GaN. A change of insulator within one group's values was 0.63 eV off, against 1.03 eV for predicting no change, but among the metal oxides alone it was hardly better than predicting no change. Barriers for electrons failed the same check (1.6 eV off, no better than no change), and oxynitrides, the interface's own dipole and the other properties are unchecked.", "properties": {"barrier for holes": {"bar": "missed, with an error in a change of 0.63 eV, where 0.5 was allowed and predicting no change gives 1.03", "least_change_taken_as_resolved": "0.65 eV"}}, "failed": {"barrier for electrons": "an error in a change of 1.63 eV, against a bar of 0.50 and 1.60 for predicting no change"}}, "caveats": ["The hybrid's gaps of these glasses can miss those of real films by about 2 eV either way. Silica's is 9.9 eV against a measured 8.9 (Afanas'ev and Stesmans, 2000), and MgO's barriers on GaN are 2.3 eV for holes and 0.1 for electrons, against a measured 1.2 and 2.8 (Supardan and colleagues, 2019)."], "caution": "Some of these results are doubtful; see the notes after them.", "against_photoemission": "This very pair wasn't compared. In the check's SiO₂ on 4H-SiC, the insulator's conduction edge over the channel's valence edge is 0.13 eV above one group's measured value, and the barrier for holes is 0.88 eV above one group's measured value. This design may miss by another amount.", "quench_ps": 14.1, "barriers_ev": {"electrons": 1.164, "holes": 3.559}, "r2scan_gap_at_one_k_point_ev": 2.221, "largest_force_left_ev_angstrom": 0.059, "structure_from_learned_potential": {"lattice_angstrom": [[9.228, 5.328, 0.0], [-9.228, 5.328, 0.0], [0.0, 0.0, 45.776]], "sites_fractional": [["Si", 0.0023, 0.5106, 0.6002], ["Si", 0.167, 0.8402, 0.6002], ["Si", 0.0041, 0.0092, 0.5973], ["Si", 0.1695, 0.3403, 0.5997], ["Si", 0.3343, 0.6759, 0.5977], ["Si", 0.3378, 0.1702, 0.5986], ["Si", 0.4969, 0.5024, 0.6013], ["Si", 0.6745, 0.8432, 0.5997], ["Si", 0.5021, 0.0046, 0.5975], ["Si", 0.6673, 0.3367, 0.5989], ["Si", 0.8327, 0.6721, 0.5997], ["Si", 0.8359, 0.1672, 0.5972], ["C", 0.1668, 0.6737, 0.5849], ["C", 0.3348, 0.0035, 0.5845], ["C", 0.1729, 0.174, 0.5856], ["C", 0.3336, 0.5061, 0.5855], ["C", 0.5059, 0.8398, 0.5853], ["C", 0.5017, 0.3377, 0.5853], ["C", 0.6654, 0.6708, 0.5866], ["C", 0.8368, 0.0039, 0.5834], ["C", 0.6701, 0.1712, 0.5847], ["C", 0.8329, 0.5048, 0.5861], ["C", 0.9996, 0.8383, 0.5855], ["C", 0.0015, 0.3392, 0.5858], ["Si", 0.1662, 0.6675, 0.5439], ["Si", 0.3332, 0.0003, 0.5436], ["Si", 0.168, 0.1681, 0.5438], ["Si", 0.3332, 0.5007, 0.5442], ["Si", 0.5014, 0.8343, 0.5438], ["Si", 0.5002, 0.334, 0.544], ["Si", 0.6661, 0.6671, 0.5446], ["Si", 0.8335, 1.0, 0.5429], ["Si", 0.6673, 0.1677, 0.5435], ["Si", 0.833, 0.5008, 0.5442], ["Si", 0.9997, 0.8337, 0.544], ["Si", 0.0005, 0.3349, 0.5442], ["C", 0.1667, 0.5, 0.53], ["C", 0.3333, 0.8333, 0.53], ["C", 0.1667, 1.0, 0.53], ["C", 0.3333, 0.3333, 0.53], ["C", 0.5, 0.6667, 0.53], ["C", 0.5, 0.1667, 0.53], ["C", 0.6667, 0.5, 0.53], ["C", 0.8333, 0.8333, 0.53], ["C", 0.6667, 1.0, 0.53], ["C", 0.8333, 0.3333, 0.53], ["C", 0.0, 0.6667, 0.53], ["C", 0.0, 0.1667, 0.53], ["Si", 0.1667, 0.5, 0.4887], ["Si", 0.3333, 0.8333, 0.4887], ["Si", 0.1667, 1.0, 0.4887], ["Si", 0.3333, 0.3333, 0.4887], ["Si", 0.5, 0.6667, 0.4887], ["Si", 0.5, 0.1667, 0.4887], ["Si", 0.6667, 0.5, 0.4887], ["Si", 0.8333, 0.8333, 0.4887], ["Si", 0.6667, 1.0, 0.4887], ["Si", 0.8333, 0.3333, 0.4887], ["Si", 0.0, 0.6667, 0.4887], ["Si", 0.0, 0.1667, 0.4887], ["C", 0.1667, 0.6667, 0.4749], ["C", 0.3333, 0.0, 0.4749], ["C", 0.1667, 0.1667, 0.4749], ["C", 0.3333, 0.5, 0.4749], ["C", 0.5, 0.8333, 0.4749], ["C", 0.5, 0.3333, 0.4749], ["C", 0.6667, 0.6667, 0.4749], ["C", 0.8333, 0.0, 0.4749], ["C", 0.6667, 0.1667, 0.4749], ["C", 0.8333, 0.5, 0.4749], ["C", 0.0, 0.8333, 0.4749], ["C", 0.0, 0.3333, 0.4749], ["Si", 0.1667, 0.6667, 0.4336], ["Si", 0.3333, 0.0, 0.4336], ["Si", 0.1667, 0.1667, 0.4336], ["Si", 0.3333, 0.5, 0.4336], ["Si", 0.5, 0.8333, 0.4336], ["Si", 0.5, 0.3333, 0.4336], ["Si", 0.6667, 0.6667, 0.4336], ["Si", 0.8333, 0.0, 0.4336], ["Si", 0.6667, 0.1667, 0.4336], ["Si", 0.8333, 0.5, 0.4336], ["Si", 0.0, 0.8333, 0.4336], ["Si", 0.0, 0.3333, 0.4336], ["C", 1.0, 0.5, 0.42], ["C", 0.1667, 0.8333, 0.42], ["C", 0.0, 0.0, 0.42], ["C", 0.1667, 0.3333, 0.42], ["C", 0.3333, 0.6667, 0.42], ["C", 0.3333, 0.1667, 0.42], ["C", 0.5, 0.5, 0.42], ["C", 0.6667, 0.8333, 0.42], ["C", 0.5, 1.0, 0.42], ["C", 0.6667, 0.3333, 0.42], ["C", 0.8333, 0.6667, 0.42], ["C", 0.8333, 0.1667, 0.42], ["Si", 1.0, 0.5, 0.3786], ["Si", 0.1667, 0.8333, 0.3786], ["Si", 0.0, 0.0, 0.3786], ["Si", 0.1667, 0.3333, 0.3786], ["Si", 0.3333, 0.6667, 0.3786], ["Si", 0.3333, 0.1667, 0.3786], ["Si", 0.5, 0.5, 0.3786], ["Si", 0.6667, 0.8333, 0.3786], ["Si", 0.5, 1.0, 0.3786], ["Si", 0.6667, 0.3333, 0.3786], ["Si", 0.8333, 0.6667, 0.3786], ["Si", 0.8333, 0.1667, 0.3786], ["C", 0.1667, 0.6667, 0.3649], ["C", 0.3333, 0.0, 0.3649], ["C", 0.1667, 0.1667, 0.3649], ["C", 0.3333, 0.5, 0.3649], ["C", 0.5, 0.8333, 0.3649], ["C", 0.5, 0.3333, 0.3649], ["C", 0.6667, 0.6667, 0.3649], ["C", 0.8333, 0.0, 0.3649], ["C", 0.6667, 0.1667, 0.3649], ["C", 0.8333, 0.5, 0.3649], ["C", 0.0, 0.8333, 0.3649], ["C", 0.0, 0.3333, 0.3649], ["H", 0.1667, 0.6667, 0.3415], ["H", 0.3333, 0.0, 0.3415], ["H", 0.1667, 0.1667, 0.3415], ["H", 0.3333, 0.5, 0.3415], ["H", 0.5, 0.8333, 0.3415], ["H", 0.5, 0.3333, 0.3415], ["H", 0.6667, 0.6667, 0.3415], ["H", 0.8333, 0.0, 0.3415], ["H", 0.6667, 0.1667, 0.3415], ["H", 0.8333, 0.5, 0.3415], ["H", 0.0, 0.8333, 0.3415], ["H", 0.0, 0.3333, 0.3415], ["Si", 0.9979, 0.4961, 0.9994], ["Si", 0.1671, 0.8325, 0.0036], ["Si", 0.0016, 0.9987, 0.9989], ["Si", 0.168, 0.334, 0.0017], ["Si", 0.3322, 0.6642, 0.0013], ["Si", 0.3324, 0.165, 0.0021], ["Si", 0.5, 0.5004, 0.0027], ["Si", 0.6659, 0.8391, 0.9961], ["Si", 0.4975, 0.0002, 0.0006], ["Si", 0.6685, 0.3356, 0.9981], ["Si", 0.8365, 0.6676, 0.9992], ["Si", 0.8389, 0.1676, 0.9983], ["C", 0.1658, 0.6644, 0.0141], ["C", 0.3336, 0.9999, 0.0158], ["C", 0.1661, 0.1663, 0.014], ["C", 0.3337, 0.5001, 0.0157], ["C", 0.5, 0.8339, 0.0126], ["C", 0.5014, 0.333, 0.0137], ["C", 0.6685, 0.6715, 0.0118], ["C", 0.8332, 0.9987, 0.0123], ["C", 0.6684, 0.1673, 0.0119], ["C", 0.8325, 0.4996, 0.0135], ["C", 0.0005, 0.8334, 0.0143], ["C", 0.001, 0.3327, 0.014], ["Si", 0.1661, 0.6658, 0.0554], ["Si", 0.3336, 0.0001, 0.0562], ["Si", 0.1658, 0.1663, 0.0553], ["Si", 0.333, 0.4998, 0.0561], ["Si", 0.5008, 0.8336, 0.0547], ["Si", 0.5008, 0.3334, 0.0552], ["Si", 0.6677, 0.6688, 0.0543], ["Si", 0.8326, 0.9993, 0.0541], ["Si", 0.6676, 0.1673, 0.0542], ["Si", 0.833, 0.4998, 0.0546], ["Si", 0.9995, 0.8333, 0.0553], ["Si", 0.9997, 0.3331, 0.055], ["C", 0.1667, 0.5, 0.0686], ["C", 0.3333, 0.8333, 0.0686], ["C", 0.1667, 1.0, 0.0686], ["C", 0.3333, 0.3333, 0.0686], ["C", 0.5, 0.6667, 0.0686], ["C", 0.5, 0.1667, 0.0686], ["C", 0.6667, 0.5, 0.0686], ["C", 0.8333, 0.8333, 0.0686], ["C", 0.6667, 1.0, 0.0686], ["C", 0.8333, 0.3333, 0.0686], ["C", 0.0, 0.6667, 0.0686], ["C", 0.0, 0.1667, 0.0686], ["Si", 0.1667, 0.5, 0.11], ["Si", 0.3333, 0.8333, 0.11], ["Si", 0.1667, 1.0, 0.11], ["Si", 0.3333, 0.3333, 0.11], ["Si", 0.5, 0.6667, 0.11], ["Si", 0.5, 0.1667, 0.11], ["Si", 0.6667, 0.5, 0.11], ["Si", 0.8333, 0.8333, 0.11], ["Si", 0.6667, 1.0, 0.11], ["Si", 0.8333, 0.3333, 0.11], ["Si", 0.0, 0.6667, 0.11], ["Si", 0.0, 0.1667, 0.11], ["C", 0.1667, 0.6667, 0.1238], ["C", 0.3333, 0.0, 0.1238], ["C", 0.1667, 0.1667, 0.1238], ["C", 0.3333, 0.5, 0.1238], ["C", 0.5, 0.8333, 0.1238], ["C", 0.5, 0.3333, 0.1238], ["C", 0.6667, 0.6667, 0.1238], ["C", 0.8333, 0.0, 0.1238], ["C", 0.6667, 0.1667, 0.1238], ["C", 0.8333, 0.5, 0.1238], ["C", 0.0, 0.8333, 0.1238], ["C", 0.0, 0.3333, 0.1238], ["Si", 0.1667, 0.6667, 0.165], ["Si", 0.3333, 0.0, 0.165], ["Si", 0.1667, 0.1667, 0.165], ["Si", 0.3333, 0.5, 0.165], ["Si", 0.5, 0.8333, 0.165], ["Si", 0.5, 0.3333, 0.165], ["Si", 0.6667, 0.6667, 0.165], ["Si", 0.8333, 0.0, 0.165], ["Si", 0.6667, 0.1667, 0.165], ["Si", 0.8333, 0.5, 0.165], ["Si", 0.0, 0.8333, 0.165], ["Si", 0.0, 0.3333, 0.165], ["C", 1.0, 0.5, 0.1786], ["C", 0.1667, 0.8333, 0.1786], ["C", 0.0, 0.0, 0.1786], ["C", 0.1667, 0.3333, 0.1786], ["C", 0.3333, 0.6667, 0.1786], ["C", 0.3333, 0.1667, 0.1786], ["C", 0.5, 0.5, 0.1786], ["C", 0.6667, 0.8333, 0.1786], ["C", 0.5, 1.0, 0.1786], ["C", 0.6667, 0.3333, 0.1786], ["C", 0.8333, 0.6667, 0.1786], ["C", 0.8333, 0.1667, 0.1786], ["Si", 1.0, 0.5, 0.22], ["Si", 0.1667, 0.8333, 0.22], ["Si", 0.0, 0.0, 0.22], ["Si", 0.1667, 0.3333, 0.22], ["Si", 0.3333, 0.6667, 0.22], ["Si", 0.3333, 0.1667, 0.22], ["Si", 0.5, 0.5, 0.22], ["Si", 0.6667, 0.8333, 0.22], ["Si", 0.5, 1.0, 0.22], ["Si", 0.6667, 0.3333, 0.22], ["Si", 0.8333, 0.6667, 0.22], ["Si", 0.8333, 0.1667, 0.22], ["C", 0.1667, 0.6667, 0.2338], ["C", 0.3333, 0.0, 0.2338], ["C", 0.1667, 0.1667, 0.2338], ["C", 0.3333, 0.5, 0.2338], ["C", 0.5, 0.8333, 0.2338], ["C", 0.5, 0.3333, 0.2338], ["C", 0.6667, 0.6667, 0.2338], ["C", 0.8333, 0.0, 0.2338], ["C", 0.6667, 0.1667, 0.2338], ["C", 0.8333, 0.5, 0.2338], ["C", 0.0, 0.8333, 0.2338], ["C", 0.0, 0.3333, 0.2338], ["H", 0.1667, 0.6667, 0.2572], ["H", 0.3333, 0.0, 0.2572], ["H", 0.1667, 0.1667, 0.2572], ["H", 0.3333, 0.5, 0.2572], ["H", 0.5, 0.8333, 0.2572], ["H", 0.5, 0.3333, 0.2572], ["H", 0.6667, 0.6667, 0.2572], ["H", 0.8333, 0.0, 0.2572], ["H", 0.6667, 0.1667, 0.2572], ["H", 0.8333, 0.5, 0.2572], ["H", 0.0, 0.8333, 0.2572], ["H", 0.0, 0.3333, 0.2572], ["O", 0.0664, 0.6357, 0.7282], ["O", 0.4965, 0.1417, 0.6825], ["O", 0.0604, 0.2585, 0.7736], ["O", 0.3397, 0.7047, 0.6325], ["Mg", 0.3237, 0.4524, 0.6619], ["O", 0.7079, 0.744, 0.8584], ["O", 0.4426, 0.4888, 0.7086], ["O", 0.578, 0.567, 0.7592], ["Mg", 0.0629, 0.8179, 0.7249], ["O", 0.3546, 0.163, 0.6356], ["O", 0.0087, 0.9992, 0.9638], ["O", 0.5923, 0.9588, 0.8467], ["O", 0.6551, 0.8508, 0.9596], ["O", 0.2174, 0.9801, 0.7009], ["Mg", 0.4462, 0.7799, 0.8641], ["Si", 0.5831, 0.0542, 0.8195], ["Si", 0.4765, 0.4222, 0.7391], ["Si", 0.8542, 0.0067, 0.6526], ["Mg", 0.1379, 0.8612, 0.8819], ["Mg", 0.5689, 0.4251, 0.9364], ["Si", 0.6335, 0.7408, 0.7577], ["O", 0.4783, 0.2656, 0.9108], ["Mg", 0.925, 0.5922, 0.8119], ["O", 0.9117, 0.36, 0.687], ["Si", 0.5031, 0.1641, 0.6468], ["O", 0.3568, 0.8486, 0.6835], ["O", 0.3309, 0.6386, 0.9656], ["O", 0.3636, 0.4968, 0.9193], ["Si", 0.3613, 0.4193, 0.8417], ["O", 0.5541, 0.1667, 0.8415], ["Si", 0.1131, 0.5966, 0.7582], ["O", 0.2986, 0.113, 0.8129], ["O", 0.2845, 0.9867, 0.9192], ["Mg", 0.2024, 0.2168, 0.795], ["O", 0.8462, 0.9601, 0.9172], ["Si", 0.9404, 0.8956, 0.7872], ["O", 0.869, 0.7551, 0.8101], ["O", 0.0444, 0.4952, 0.8619], ["O", 0.6643, 0.5769, 0.9054], ["Mg", 0.0322, 0.5713, 0.6839], ["O", 0.4784, 0.4932, 0.9666], ["O", 0.2154, 0.5597, 0.6791], ["Mg", 0.4447, 0.8887, 0.7626], ["O", 0.8017, 0.8524, 0.7658], ["O", 0.3286, 0.1395, 0.9665], ["Mg", 0.0246, 0.6627, 0.9457], ["O", 0.2138, 0.5161, 0.7533], ["O", 0.6928, 0.6253, 0.6866], ["O", 0.3444, 0.4374, 0.8075], ["O", 0.0655, 0.8844, 0.7686], ["O", 0.8464, 0.1509, 0.6332], ["O", 0.0033, 0.0388, 0.8071], ["Si", 0.8581, 0.7575, 0.8466], ["Si", 0.1627, 0.3452, 0.7467], ["O", 0.725, 0.1472, 0.8008], ["Mg", 0.9073, 0.8333, 0.9344], ["O", 0.8036, 0.2066, 0.7339], ["O", 0.8892, 0.8909, 0.6738], ["O", 0.8538, 0.6773, 0.9639], ["Mg", 0.8781, 0.2636, 0.7756], ["Mg", 0.0015, 0.0992, 0.8494], ["O", 0.8445, 0.6, 0.8512], ["O", 0.185, 0.1674, 0.9106], ["O", 0.0775, 0.2837, 0.7163], ["O", 0.9762, 0.4947, 0.7803], ["Mg", 0.1141, 0.9568, 0.6616], ["Si", 0.6817, 0.9157, 0.9248], ["O", 0.1819, 0.8426, 0.9666], ["O", 0.3028, 0.6451, 0.8331], ["Mg", 0.3417, 0.6116, 0.7933], ["O", 0.8121, 0.3499, 0.8966], ["Si", 0.9541, 0.3456, 0.8817], ["O", 0.6661, 0.3397, 0.9622], ["Mg", 0.6788, 0.1235, 0.8751], ["Mg", 0.8269, 0.5452, 0.891], ["O", 0.2396, 0.741, 0.774], ["Mg", 0.0094, 0.1531, 0.9364], ["Si", 0.4045, 0.1752, 0.8408], ["O", 0.9842, 0.726, 0.91], ["O", 0.7084, 0.8767, 0.6353], ["Si", 0.5971, 0.6508, 0.8848], ["O", 0.5539, 0.332, 0.736], ["O", 0.9905, 0.9026, 0.8605], ["O", 0.0003, 0.5133, 0.6354], ["O", 0.6179, 0.7725, 0.7235], ["O", 0.4664, 0.9935, 0.9647], ["O", 0.4625, 0.3455, 0.8464], ["O", 0.9976, 0.4955, 0.9645], ["Mg", 0.989, 0.3406, 0.6495], ["O", 0.8556, 0.175, 0.963], ["O", 0.5056, 0.0243, 0.6334], ["Si", 0.1747, 0.6545, 0.8496], ["O", 0.306, 0.3256, 0.7515], ["O", 0.4783, 0.4881, 0.6358], ["O", 0.1128, 0.7344, 0.8285], ["O", 0.4894, 0.6982, 0.6739], ["O", 0.8865, 0.198, 0.8625], ["O", 0.8634, 0.096, 0.6837], ["Si", 0.3214, 0.9936, 0.9534], ["Si", 0.3728, 0.9894, 0.6998], ["O", 0.4396, 0.9683, 0.8001], ["O", 0.1998, 0.3032, 0.8541], ["Si", 0.3199, 0.1444, 0.9034], ["O", 0.0056, 0.0323, 0.6335], ["O", 0.1899, 0.3488, 0.9654], ["O", 0.6539, 0.0478, 0.9161], ["O", 0.9723, 0.7189, 0.686], ["O", 0.5222, 0.7681, 0.7763], ["O", 0.256, 0.7629, 0.8768], ["Si", 0.9085, 0.2318, 0.7058], ["Mg", 0.2224, 0.3545, 0.8953], ["O", 0.829, 0.6726, 0.6354], ["Si", 0.3337, 0.4977, 0.9524], ["Si", 0.3453, 0.7105, 0.6673], ["Mg", 0.624, 0.212, 0.7233], ["O", 0.6449, 0.3103, 0.6352], ["O", 0.1639, 0.8538, 0.6349], ["Si", 0.5672, 0.6533, 0.6978], ["Si", 0.8417, 0.7211, 0.6689], ["Mg", 0.2284, 0.8987, 0.7989], ["O", 0.4437, 0.5576, 0.8657], ["Mg", 0.7572, 0.2474, 0.9374], ["O", 0.5718, 0.7761, 0.9018], ["O", 0.0407, 0.3284, 0.9089], ["O", 0.3048, 0.0817, 0.8695], ["O", 0.4558, 0.0111, 0.7306], ["O", 0.1632, 0.3408, 0.6356]]}, "structure_after_r2scan": {"lattice_angstrom": [[9.228, 5.328, 0.0], [-9.228, 5.328, 0.0], [0.0, 0.0, 45.776]], "sites_fractional": [["Si", 0.0006, 0.5062, 0.6001], ["Si", 0.1665, 0.8364, 0.5998], ["Si", 0.0018, 0.0045, 0.5975], ["Si", 0.1682, 0.3362, 0.5993], ["Si", 0.3334, 0.6717, 0.5974], ["Si", 0.3365, 0.1671, 0.5983], ["Si", 0.4966, 0.499, 0.6006], ["Si", 0.6716, 0.8391, 0.599], ["Si", 0.5004, 0.0013, 0.5972], ["Si", 0.6656, 0.3328, 0.5988], ["Si", 0.8311, 0.6683, 0.5991], ["Si", 0.8342, 0.1632, 0.5971], ["C", 0.166, 0.6698, 0.585], ["C", 0.3335, 0.0006, 0.5843], ["C", 0.1706, 0.1697, 0.5856], ["C", 0.3328, 0.5029, 0.5853], ["C", 0.5035, 0.8364, 0.5851], ["C", 0.5009, 0.3348, 0.5851], ["C", 0.6646, 0.6679, 0.5862], ["C", 0.8355, 0.0005, 0.5833], ["C", 0.6692, 0.1681, 0.5847], ["C", 0.8318, 0.5014, 0.5861], ["C", 0.9986, 0.8349, 0.5854], ["C", 0.0, 0.3357, 0.5857], ["Si", 0.166, 0.667, 0.544], ["Si", 0.333, 0.9998, 0.5436], ["Si", 0.1678, 0.1673, 0.5438], ["Si", 0.333, 0.5003, 0.544], ["Si", 0.5009, 0.8339, 0.5436], ["Si", 0.5002, 0.3336, 0.5439], ["Si", 0.6659, 0.6667, 0.5444], ["Si", 0.8335, 0.9995, 0.5429], ["Si", 0.6672, 0.1672, 0.5435], ["Si", 0.8327, 0.4999, 0.5442], ["Si", 0.9995, 0.8333, 0.544], ["Si", 0.0003, 0.3342, 0.5441], ["C", 0.1667, 0.5, 0.53], ["C", 0.3333, 0.8333, 0.53], ["C", 0.1667, 1.0, 0.53], ["C", 0.3333, 0.3333, 0.53], ["C", 0.5, 0.6667, 0.53], ["C", 0.5, 0.1667, 0.53], ["C", 0.6667, 0.5, 0.53], ["C", 0.8333, 0.8333, 0.53], ["C", 0.6667, 1.0, 0.53], ["C", 0.8333, 0.3333, 0.53], ["C", 0.0, 0.6667, 0.53], ["C", 0.0, 0.1667, 0.53], ["Si", 0.1667, 0.5, 0.4887], ["Si", 0.3333, 0.8333, 0.4887], ["Si", 0.1667, 1.0, 0.4887], ["Si", 0.3333, 0.3333, 0.4887], ["Si", 0.5, 0.6667, 0.4887], ["Si", 0.5, 0.1667, 0.4887], ["Si", 0.6667, 0.5, 0.4887], ["Si", 0.8333, 0.8333, 0.4887], ["Si", 0.6667, 1.0, 0.4887], ["Si", 0.8333, 0.3333, 0.4887], ["Si", 0.0, 0.6667, 0.4887], ["Si", 0.0, 0.1667, 0.4887], ["C", 0.1667, 0.6667, 0.4749], ["C", 0.3333, 0.0, 0.4749], ["C", 0.1667, 0.1667, 0.4749], ["C", 0.3333, 0.5, 0.4749], ["C", 0.5, 0.8333, 0.4749], ["C", 0.5, 0.3333, 0.4749], ["C", 0.6667, 0.6667, 0.4749], ["C", 0.8333, 0.0, 0.4749], ["C", 0.6667, 0.1667, 0.4749], ["C", 0.8333, 0.5, 0.4749], ["C", 0.0, 0.8333, 0.4749], ["C", 0.0, 0.3333, 0.4749], ["Si", 0.1667, 0.6667, 0.4336], ["Si", 0.3333, 0.0, 0.4336], ["Si", 0.1667, 0.1667, 0.4336], ["Si", 0.3333, 0.5, 0.4336], ["Si", 0.5, 0.8333, 0.4336], ["Si", 0.5, 0.3333, 0.4336], ["Si", 0.6667, 0.6667, 0.4336], ["Si", 0.8333, 0.0, 0.4336], ["Si", 0.6667, 0.1667, 0.4336], ["Si", 0.8333, 0.5, 0.4336], ["Si", 0.0, 0.8333, 0.4336], ["Si", 0.0, 0.3333, 0.4336], ["C", 1.0, 0.5, 0.42], ["C", 0.1667, 0.8333, 0.42], ["C", 0.0, 0.0, 0.42], ["C", 0.1667, 0.3333, 0.42], ["C", 0.3333, 0.6667, 0.42], ["C", 0.3333, 0.1667, 0.42], ["C", 0.5, 0.5, 0.42], ["C", 0.6667, 0.8333, 0.42], ["C", 0.5, 1.0, 0.42], ["C", 0.6667, 0.3333, 0.42], ["C", 0.8333, 0.6667, 0.42], ["C", 0.8333, 0.1667, 0.42], ["Si", 1.0, 0.5, 0.3786], ["Si", 0.1667, 0.8333, 0.3786], ["Si", 0.0, 0.0, 0.3786], ["Si", 0.1667, 0.3333, 0.3786], ["Si", 0.3333, 0.6667, 0.3786], ["Si", 0.3333, 0.1667, 0.3786], ["Si", 0.5, 0.5, 0.3786], ["Si", 0.6667, 0.8333, 0.3786], ["Si", 0.5, 1.0, 0.3786], ["Si", 0.6667, 0.3333, 0.3786], ["Si", 0.8333, 0.6667, 0.3786], ["Si", 0.8333, 0.1667, 0.3786], ["C", 0.1667, 0.6667, 0.3649], ["C", 0.3333, 0.0, 0.3649], ["C", 0.1667, 0.1667, 0.3649], ["C", 0.3333, 0.5, 0.3649], ["C", 0.5, 0.8333, 0.3649], ["C", 0.5, 0.3333, 0.3649], ["C", 0.6667, 0.6667, 0.3649], ["C", 0.8333, 0.0, 0.3649], ["C", 0.6667, 0.1667, 0.3649], ["C", 0.8333, 0.5, 0.3649], ["C", 0.0, 0.8333, 0.3649], ["C", 0.0, 0.3333, 0.3649], ["H", 0.1667, 0.6667, 0.3415], ["H", 0.3333, 0.0, 0.3415], ["H", 0.1667, 0.1667, 0.3415], ["H", 0.3333, 0.5, 0.3415], ["H", 0.5, 0.8333, 0.3415], ["H", 0.5, 0.3333, 0.3415], ["H", 0.6667, 0.6667, 0.3415], ["H", 0.8333, 0.0, 0.3415], ["H", 0.6667, 0.1667, 0.3415], ["H", 0.8333, 0.5, 0.3415], ["H", 0.0, 0.8333, 0.3415], ["H", 0.0, 0.3333, 0.3415], ["Si", 0.9974, 0.4942, 0.9993], ["Si", 0.1658, 0.8305, 0.0035], ["Si", 0.9999, 0.9967, 0.9989], ["Si", 0.1665, 0.3318, 0.0016], ["Si", 0.3313, 0.6622, 0.001], ["Si", 0.331, 0.1631, 0.0018], ["Si", 0.4982, 0.498, 0.0023], ["Si", 0.6644, 0.8357, 0.9962], ["Si", 0.4967, 0.9983, 0.0006], ["Si", 0.6671, 0.3333, 0.998], ["Si", 0.8356, 0.6655, 0.999], ["Si", 0.8367, 0.1653, 0.9981], ["C", 0.1655, 0.663, 0.014], ["C", 0.3327, 0.9982, 0.0156], ["C", 0.1652, 0.1645, 0.0138], ["C", 0.3327, 0.4983, 0.0154], ["C", 0.499, 0.832, 0.0124], ["C", 0.5, 0.3313, 0.0134], ["C", 0.667, 0.6686, 0.0116], ["C", 0.8317, 0.9968, 0.0122], ["C", 0.6671, 0.1654, 0.0119], ["C", 0.8316, 0.4976, 0.0133], ["C", 0.9995, 0.8318, 0.0142], ["C", 0.9996, 0.3304, 0.0138], ["Si", 0.1661, 0.6654, 0.0552], ["Si", 0.3333, 0.9997, 0.056], ["Si", 0.1658, 0.166, 0.0551], ["Si", 0.3329, 0.4996, 0.0559], ["Si", 0.5005, 0.8333, 0.0545], ["Si", 0.5005, 0.3329, 0.055], ["Si", 0.6674, 0.668, 0.0542], ["Si", 0.8325, 0.999, 0.054], ["Si", 0.6673, 0.1668, 0.0542], ["Si", 0.8328, 0.4993, 0.0545], ["Si", 0.9994, 0.833, 0.0552], ["Si", 0.9995, 0.3325, 0.0549], ["C", 0.1667, 0.5, 0.0686], ["C", 0.3333, 0.8333, 0.0686], ["C", 0.1667, 1.0, 0.0686], ["C", 0.3333, 0.3333, 0.0686], ["C", 0.5, 0.6667, 0.0686], ["C", 0.5, 0.1667, 0.0686], ["C", 0.6667, 0.5, 0.0686], ["C", 0.8333, 0.8333, 0.0686], ["C", 0.6667, 1.0, 0.0686], ["C", 0.8333, 0.3333, 0.0686], ["C", 0.0, 0.6667, 0.0686], ["C", 0.0, 0.1667, 0.0686], ["Si", 0.1667, 0.5, 0.11], ["Si", 0.3333, 0.8333, 0.11], ["Si", 0.1667, 1.0, 0.11], ["Si", 0.3333, 0.3333, 0.11], ["Si", 0.5, 0.6667, 0.11], ["Si", 0.5, 0.1667, 0.11], ["Si", 0.6667, 0.5, 0.11], ["Si", 0.8333, 0.8333, 0.11], ["Si", 0.6667, 1.0, 0.11], ["Si", 0.8333, 0.3333, 0.11], ["Si", 0.0, 0.6667, 0.11], ["Si", 0.0, 0.1667, 0.11], ["C", 0.1667, 0.6667, 0.1238], ["C", 0.3333, 0.0, 0.1238], ["C", 0.1667, 0.1667, 0.1238], ["C", 0.3333, 0.5, 0.1238], ["C", 0.5, 0.8333, 0.1238], ["C", 0.5, 0.3333, 0.1238], ["C", 0.6667, 0.6667, 0.1238], ["C", 0.8333, 0.0, 0.1238], ["C", 0.6667, 0.1667, 0.1238], ["C", 0.8333, 0.5, 0.1238], ["C", 0.0, 0.8333, 0.1238], ["C", 0.0, 0.3333, 0.1238], ["Si", 0.1667, 0.6667, 0.165], ["Si", 0.3333, 0.0, 0.165], ["Si", 0.1667, 0.1667, 0.165], ["Si", 0.3333, 0.5, 0.165], ["Si", 0.5, 0.8333, 0.165], ["Si", 0.5, 0.3333, 0.165], ["Si", 0.6667, 0.6667, 0.165], ["Si", 0.8333, 0.0, 0.165], ["Si", 0.6667, 0.1667, 0.165], ["Si", 0.8333, 0.5, 0.165], ["Si", 0.0, 0.8333, 0.165], ["Si", 0.0, 0.3333, 0.165], ["C", 1.0, 0.5, 0.1786], ["C", 0.1667, 0.8333, 0.1786], ["C", 0.0, 0.0, 0.1786], ["C", 0.1667, 0.3333, 0.1786], ["C", 0.3333, 0.6667, 0.1786], ["C", 0.3333, 0.1667, 0.1786], ["C", 0.5, 0.5, 0.1786], ["C", 0.6667, 0.8333, 0.1786], ["C", 0.5, 1.0, 0.1786], ["C", 0.6667, 0.3333, 0.1786], ["C", 0.8333, 0.6667, 0.1786], ["C", 0.8333, 0.1667, 0.1786], ["Si", 1.0, 0.5, 0.22], ["Si", 0.1667, 0.8333, 0.22], ["Si", 0.0, 0.0, 0.22], ["Si", 0.1667, 0.3333, 0.22], ["Si", 0.3333, 0.6667, 0.22], ["Si", 0.3333, 0.1667, 0.22], ["Si", 0.5, 0.5, 0.22], ["Si", 0.6667, 0.8333, 0.22], ["Si", 0.5, 1.0, 0.22], ["Si", 0.6667, 0.3333, 0.22], ["Si", 0.8333, 0.6667, 0.22], ["Si", 0.8333, 0.1667, 0.22], ["C", 0.1667, 0.6667, 0.2338], ["C", 0.3333, 0.0, 0.2338], ["C", 0.1667, 0.1667, 0.2338], ["C", 0.3333, 0.5, 0.2338], ["C", 0.5, 0.8333, 0.2338], ["C", 0.5, 0.3333, 0.2338], ["C", 0.6667, 0.6667, 0.2338], ["C", 0.8333, 0.0, 0.2338], ["C", 0.6667, 0.1667, 0.2338], ["C", 0.8333, 0.5, 0.2338], ["C", 0.0, 0.8333, 0.2338], ["C", 0.0, 0.3333, 0.2338], ["H", 0.1667, 0.6667, 0.2572], ["H", 0.3333, 0.0, 0.2572], ["H", 0.1667, 0.1667, 0.2572], ["H", 0.3333, 0.5, 0.2572], ["H", 0.5, 0.8333, 0.2572], ["H", 0.5, 0.3333, 0.2572], ["H", 0.6667, 0.6667, 0.2572], ["H", 0.8333, 0.0, 0.2572], ["H", 0.6667, 0.1667, 0.2572], ["H", 0.8333, 0.5, 0.2572], ["H", 0.0, 0.8333, 0.2572], ["H", 0.0, 0.3333, 0.2572], ["O", 0.053, 0.6207, 0.7279], ["O", 0.4896, 0.1307, 0.6825], ["O", 0.0486, 0.2413, 0.7736], ["O", 0.3408, 0.6947, 0.6325], ["Mg", 0.3238, 0.4436, 0.6606], ["O", 0.6986, 0.728, 0.8585], ["O", 0.4364, 0.4713, 0.709], ["O", 0.5682, 0.5484, 0.7599], ["Mg", 0.0545, 0.8054, 0.7252], ["O", 0.3536, 0.1597, 0.6354], ["O", 0.0057, 0.9961, 0.9636], ["O", 0.581, 0.9419, 0.8467], ["O", 0.6516, 0.8426, 0.9596], ["O", 0.2105, 0.9654, 0.7009], ["Mg", 0.4358, 0.7631, 0.8644], ["Si", 0.5701, 0.0351, 0.8193], ["Si", 0.4656, 0.4042, 0.7397], ["Si", 0.8456, 0.9964, 0.6522], ["Mg", 0.1301, 0.8474, 0.8815], ["Mg", 0.5575, 0.4103, 0.9366], ["Si", 0.6226, 0.7218, 0.7582], ["O", 0.4742, 0.2546, 0.9095], ["Mg", 0.9126, 0.5713, 0.8125], ["O", 0.9077, 0.3494, 0.6869], ["Si", 0.4999, 0.1583, 0.6468], ["O", 0.3534, 0.838, 0.6828], ["O", 0.3299, 0.6362, 0.9652], ["O", 0.3544, 0.4877, 0.9189], ["Si", 0.3527, 0.4049, 0.8412], ["O", 0.5433, 0.1505, 0.8408], ["Si", 0.0997, 0.5797, 0.7577], ["O", 0.2875, 0.0967, 0.8125], ["O", 0.2837, 0.978, 0.9191], ["Mg", 0.1891, 0.2006, 0.7954], ["O", 0.84, 0.9506, 0.9167], ["Si", 0.9288, 0.8785, 0.7879], ["O", 0.8593, 0.7375, 0.8107], ["O", 0.0343, 0.4786, 0.862], ["O", 0.6548, 0.5609, 0.9055], ["Mg", 0.0254, 0.5615, 0.6828], ["O", 0.4743, 0.4886, 0.966], ["O", 0.2083, 0.5484, 0.6787], ["Mg", 0.4334, 0.8726, 0.7626], ["O", 0.7891, 0.8347, 0.767], ["O", 0.327, 0.1367, 0.966], ["Mg", 0.0231, 0.6583, 0.9458], ["O", 0.1994, 0.4984, 0.7525], ["O", 0.6845, 0.6047, 0.6861], ["O", 0.3327, 0.4227, 0.8072], ["O", 0.0538, 0.8692, 0.7688], ["O", 0.8452, 0.1447, 0.633], ["O", 0.9914, 0.0224, 0.8076], ["Si", 0.8485, 0.7401, 0.847], ["Si", 0.1506, 0.3277, 0.7467], ["O", 0.7101, 0.1264, 0.8], ["Mg", 0.9075, 0.8299, 0.9346], ["O", 0.7943, 0.1927, 0.7336], ["O", 0.8717, 0.8754, 0.6738], ["O", 0.8538, 0.6743, 0.9638], ["Mg", 0.8659, 0.2446, 0.7755], ["Mg", 0.992, 0.0824, 0.85], ["O", 0.8342, 0.5826, 0.8519], ["O", 0.18, 0.1548, 0.91], ["O", 0.067, 0.265, 0.7162], ["O", 0.9641, 0.4775, 0.78], ["Mg", 0.1016, 0.9346, 0.6621], ["Si", 0.675, 0.9028, 0.9247], ["O", 0.1808, 0.8398, 0.9665], ["O", 0.2926, 0.6286, 0.8334], ["Mg", 0.3275, 0.596, 0.7932], ["O", 0.8029, 0.334, 0.8967], ["Si", 0.9442, 0.3296, 0.8819], ["O", 0.6609, 0.3333, 0.962], ["Mg", 0.6699, 0.1074, 0.8747], ["Mg", 0.8196, 0.5318, 0.8921], ["O", 0.227, 0.7234, 0.7737], ["Mg", 0.0021, 0.1466, 0.9368], ["Si", 0.3946, 0.16, 0.8401], ["O", 0.9783, 0.7165, 0.9098], ["O", 0.7, 0.87, 0.6347], ["Si", 0.5882, 0.6355, 0.8851], ["O", 0.5405, 0.3114, 0.737], ["O", 0.9819, 0.8861, 0.8604], ["O", 0.9968, 0.5048, 0.6354], ["O", 0.6151, 0.7539, 0.7236], ["O", 0.4669, 0.9928, 0.9644], ["O", 0.4542, 0.3309, 0.8451], ["O", 0.9992, 0.4932, 0.9644], ["Mg", 0.9893, 0.3334, 0.6495], ["O", 0.8479, 0.1687, 0.9627], ["O", 0.5027, 0.0194, 0.6331], ["Si", 0.1645, 0.6378, 0.8498], ["O", 0.2943, 0.3094, 0.7514], ["O", 0.4798, 0.4841, 0.6351], ["O", 0.1011, 0.7159, 0.8286], ["O", 0.4818, 0.6804, 0.6745], ["O", 0.877, 0.1832, 0.8623], ["O", 0.8524, 0.0835, 0.6834], ["Si", 0.3204, 0.99, 0.9535], ["Si", 0.3668, 0.9768, 0.6995], ["O", 0.4253, 0.9472, 0.8004], ["O", 0.1918, 0.2871, 0.8537], ["Si", 0.3149, 0.1323, 0.9028], ["O", 0.9984, 0.02, 0.6339], ["O", 0.1868, 0.3451, 0.9652], ["O", 0.6432, 0.0318, 0.9157], ["O", 0.9683, 0.7136, 0.6847], ["O", 0.5081, 0.7487, 0.7755], ["O", 0.2461, 0.7476, 0.8768], ["Si", 0.8994, 0.2185, 0.7056], ["Mg", 0.216, 0.3415, 0.895], ["O", 0.8247, 0.6656, 0.6349], ["Si", 0.3298, 0.4937, 0.9522], ["Si", 0.3411, 0.6983, 0.6672], ["Mg", 0.6148, 0.1968, 0.7234], ["O", 0.6423, 0.3045, 0.6352], ["O", 0.164, 0.847, 0.6345], ["Si", 0.5609, 0.6347, 0.698], ["Si", 0.8314, 0.7085, 0.6685], ["Mg", 0.215, 0.8801, 0.799], ["O", 0.4361, 0.5425, 0.8655], ["Mg", 0.7375, 0.2279, 0.9374], ["O", 0.5652, 0.7619, 0.902], ["O", 0.0338, 0.3136, 0.9085], ["O", 0.2968, 0.0673, 0.869], ["O", 0.4485, 0.9953, 0.7302], ["O", 0.1616, 0.334, 0.6351]]}, "definitions": "The barrier for holes is the channel's valence edge less the insulator's, and that for electrons is the insulator's conduction edge less the channel's. By our own rule, the glass's valence edge passes over one filled level for every 20 anions, which in oxides usually puts it 0.2 to 0.7 eV under the highest, and with nitrogen can put it further. Its conduction edge passes over up to as many empty levels that are spread over fewer than ten atoms.", "notes_on_the_results": {"known_limit": "Against 12 measured cases on GaN and SiC, ten of this method's conduction edges were within about 0.8 eV, as often high as low. MgO's was about 3 eV too low, and that of an oxide of Al and Ti 1.5 eV too high. So a change in the barrier for electrons between insulators was no better than predicting none. "}, "run_times": ["r²SCAN and HSE06 on the channel's crystal (8 atoms): 8 s on 16 vCPUs (Intel Xeon).", "melt, quench and vibrations of the glass with PET-MAD, 6 runs (120 atoms): 3,242 to 4,259 s each on 4 vCPUs (AMD EPYC).", "r²SCAN relaxation of the glass in the DFT code, 6 runs (120 atoms): 161 to 710 s each on 16 vCPUs (Intel Xeon).", "levels of the glass in the DFT code, once with HSE06 and twice with dielectric-dependent PBE0, 6 runs (120 atoms): 285 to 844 s each on 16 vCPUs (AMD EPYC, Intel Xeon).", "melt and quench of the insulator on the channel with PET-MAD, 10 runs (295 atoms): 718 to 3,267 s each on 16 vCPUs (AMD EPYC, Intel Xeon).", "r²SCAN relaxation of the stack in the DFT code, 10 runs (391 atoms): 131 to 776 s each on 16 vCPUs (AMD EPYC, Intel Xeon)."]}